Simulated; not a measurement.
{"film": "amorphous InGaZnO₄ (cooled at 270 K/ps)", "defect": "an oxygen vacancy", "method": "Plane-wave PAW DFT in VASP 6.6.1, with the potentials In_d, Ga_d_GW, Zn, O and H, at 450 eV, in a periodic amorphous cell of about 72 metal atoms, made self-consistent at the one k-point (¼, ¼, ¼). Each run begins with a rough one in PBEsol, which in a charged cell gives a BRMIX warning, as it starts from neutral atoms. Every run is a single point at a structure that r²SCAN relaxed in our DFT code, in a cell that a learned potential had quenched. A defect's structure is a minimum from a search about one site. It needn't be the lowest there, nor its charge the stable one. The cell has one defect for about 100 O, and a uniform background cancels any charge. Its O are matched to the perfect film's by the least movement, which also names any vacant site, and a distance from the defect is from the nearest of that site and its H. r²SCAN and LAK are meta-GGAs, and HSE06 is a screened hybrid. A shift is a core electron's binding energy, as XPS sees it, less its element's mean in the perfect cell. An initial-state shift has no hole, and is that of the depth of r²SCAN's 1s level, for the metals too. A shift with the hole comes from the cost in total energy of taking an electron from one atom's O 1s, In 3d, Ga 2p or Zn 2p shell and out of the cell, while the valence electrons relax, without spin, and the atoms and the other core electrons are held. That cost less the 1s level's depth is set against its mean over eight O, or two atoms of that metal, drawn at random from the perfect cell, and the difference is added to the initial-state shift. A defect's cell is aligned with the perfect one on the levels of the half of the atoms that lie furthest from the defect. The atoms described are any hydroxyl's O, the nearest metal to any H on metal and, where electrons are trapped, the nearby metal or pair of metals whose spheres gain most s electrons in r²SCAN. Beside an H, those must also match the metals that hold the electrons in our DFT code. If that leaves no O or no metal, the most changed one is added, which is that within 4 Å whose 1s level the defect moves most, up or down. In, Ga and Zn count as bonded to O within 2.65, 2.35 and 2.5 Å, and to H within 2.45, 2.2 and 2.25, and H to O within 1.3.", "film's_making": "The film is modelled by 8 cubic, periodic and stoichiometric cells of 168 atoms, with no surface and no hydrogen of their own. A learned potential cooled each from a melt, at 270 K/ps from 1,900 to 700 K, at no pressure. r²SCAN relaxed the cells to zero pressure, though a cube keeps a shear stress of about 1 GPa, and aged them: it put a vacancy (neutral, and +2) or a proton at each O, or a hydride beside each metal atom, relaxed, undid that and relaxed again, and kept any form that was over 0.04 eV lower with no O–O or metal–metal bond. A wider search can still find lower ones. A sputtered or ALD film isn't made so, and its structure may differ.", "known_errors": "An initial-state shift can have the wrong sign beside a defect: in our first 450 or so defects, r²SCAN's hole added 0.4 to 1.0 eV at a hydroxyl, and took 0.3 to 1.0 eV from a metal with trapped electrons, 0.2 ± 0.1 from a hydride's metal and 0.1 ± 0.2 from an O beside a vacancy. Beside a charged defect that was alone, with no free carriers, the shifts would be roughly 0.2 eV higher for each positive charge and lower for each negative one, which can be 100% of them, and that isn't added. The few drawn atoms leave the zero of the shifts with a hole unsure by about 0.04 eV, or 8% of a shift of 0.5 eV. In five defects' cells, a cutoff of 600 eV or four k-points moved r²SCAN's shifts by at most 0.01 eV, or 2% of their mean size. Between gases, such shifts were within about 5% of those of PySCF with all electrons, though each metal had only two or three gases. No larger cell was tried, and no second code has repeated a film.", "lab_check": "Against hydroxyls' measured O 1s shifts in eight crystalline hydroxides and oxyhydroxides, r²SCAN's were 14% (0.16 eV) off on average, mostly too small, which passes our bar of 25%. LAK's and HSE06's were 12% off. In amorphous InGaZnO₄, ZnGa₂O₄ and ZnAl₂O₄, seven separations of O 1s from a metal's line, less the same in that metal's own oxide, were 92% (0.23 eV) off in r²SCAN, which misses that bar, though the sources themselves scatter by 0.1 to 0.3 eV. The shifts of metal–metal bonds in GaSe and InSe had the right sign and were 33% too small, but are too few for a test. No shift at a vacancy or a hydride was checked.", "series": "XPS shifts: oxygen vacancies in amorphous InGaZnO₄ (cooled at 270 K/ps)", "cell": {"name": "cell 7, site 154", "atoms_with_no_defect": "In24 Ga24 Zn24 O96", "side_Å": 12.9, "film's_density_g/cm³": 5.75}, "charge": "0", "metals_about_the_vacant_site_in_the_perfect_film": "InGaZn", "atoms_within_4_Å_of_the_defect_or_described_below,_by_their_numbers_in_this_cell,_xyz_in_Å": "the vacant site: 0.00 0.00 0.00; Ga 27: 0.30 0.93 1.27; In 14: 1.74 -0.36 -1.66; Zn 50: -2.50 -0.05 -0.40; O 158: -0.28 2.71 0.63; Zn 49: -0.53 2.36 -1.46; O 104: -1.12 0.57 2.60; O 119: 0.80 1.39 -2.42; O 92: -2.28 -1.55 0.98; In 8: -0.69 -1.51 2.54; O 115: 0.25 -2.13 -2.15; O 162: 1.85 1.24 2.22; O 140: -2.35 1.82 -1.15; O 93: 2.59 -1.93 -0.60; O 78: -2.53 -0.94 -2.09; O 159: 3.08 1.14 -0.94; Zn 57: 2.59 -1.88 1.30; Ga 35: -1.53 -2.44 -2.13; In 20: -2.35 2.54 1.15; Zn 59: 1.27 -3.30 -1.03; O 121: 1.25 -2.35 2.57; O 85: -3.60 0.85 1.02", "about_this_form": ["In r²SCAN this form's highest filled level lies over the conduction edge or within 0.3 eV of it, so in a larger cell the band may take its electrons."], "atoms": [{"line": "O 1s of atom 93", "is": "the most changed O within 4 Å", "neighbours_(and_how_many_O_each_metal_has)": "Zn at 1.90 Å (4 O), Zn at 1.95 Å (4 O), In at 2.09 Å (5 O), Zn at 2.09 Å (5 O)", "from_the_defect_Å": 3.29, "in_the_perfect_film": "Zn at 1.89 Å (4 O), Zn at 1.94 Å (4 O), Zn at 2.08 Å (5 O), In at 2.11 Å (6 O)", "moved_from_there_Å": 0.03, "initial-state_shift_in_r²SCAN_eV": -0.31, "of_which_the_change_from_the_perfect_film_eV": 0.18, "shift_with_the_hole_eV": {"r²SCAN": -0.43, "LAK": -0.51, "HSE06": -0.5}}, {"line": "Ga 2p of atom 27", "is": "a metal with a share of the trapped electrons", "neighbours": "O at 1.84, 1.97 and 1.98 Å; nearest metal In at 2.93 Å", "from_the_defect_Å": 1.61, "in_the_perfect_film": "O at 1.80, 1.86, 1.88 and 1.90 Å; nearest metal In at 3.09 Å", "moved_from_there_Å": 0.27, "s_electrons_gained_in_r²SCAN": 0.12, "initial-state_shift_in_r²SCAN_eV": -0.03, "of_which_the_change_from_the_perfect_film_eV": 0.17, "shift_with_the_hole_eV": {"r²SCAN": -0.88, "LAK": -0.92, "HSE06": -1.01}}], "other_atoms_within_4_Å": {"columns": "the atom (and its neighbours), its distance from the defect in Å, its initial-state shift in r²SCAN, and the change in that from the perfect film, in eV", "rows": ["In 14 (5 O, was 6 O) 2.43 -0.06 0.31", "Zn 50 (4 O, was 5 O) 2.53 0.41 0.54", "O 158 (In2GaZn) 2.79 0.41 -0.02", "Zn 49 (4 O) 2.82 -0.03 -0.09", "O 104 (InGaZn) 2.89 -0.08 -0.07", "O 119 (InZn2, was InGaZn2) 2.90 -0.17 -0.04", "O 92 (In3Zn) 2.93 0.13 0.12", "In 8 (5 O) 3.04 0.08 0.10", "O 115 (InGa2Zn) 3.04 0.37 0.08", "O 162 (InGaZn) 3.14 -0.58 -0.12", "O 140 (In2Zn2) 3.19 -0.09 0.10", "O 78 (InGaZn) 3.41 0.20 0.16", "O 159 (In2Ga) 3.42 -0.30 0.17", "Zn 57 (4 O) 3.45 0.03 0.02", "Ga 35 (4 O) 3.58 0.17 0.08", "In 20 (5 O) 3.65 0.33 0.05", "Zn 59 (4 O) 3.68 -0.01 0.06", "O 121 (In2Zn2) 3.70 0.00 -0.01", "O 85 (In2Zn2) 3.83 0.14 0.06"]}, "initial-state_shifts_in_r²SCAN_of_the_cell's_95_O": {"mean_change_from_the_perfect_film_of_the_12_within_4_Å_eV": 0.05, "greatest_eV": {"here": 0.7, "at_the_same_sites_in_the_perfect_film": 0.7}, "number_over_+0.8_eV": {"here": 0, "at_the_same_sites_in_the_perfect_film": 0}}, "mean_seconds_for_one_hole_on_16_vCPUs,_with_the_last_two_starting_from_r²SCAN's_orbitals": {"the start in PBEsol": 252, "r²SCAN": 396, "LAK": 468, "HSE06": 2898}, "run_times": ["r²SCAN ground state, with core levels and field gradients, in VASP, 2 runs (167 to 168 atoms): 680 to 831 s each on 16 vCPUs (AMD EPYC).", "single points with a core hole in r²SCAN, then LAK, then HSE06, in VASP, 2 runs (167 atoms): 3,678 to 4,352 s each on 16 vCPUs (AMD EPYC).", "LAK ground state, with core levels and field gradients, in VASP (167 atoms): 1,142 s on 16 vCPUs (Intel Xeon).", "HSE06 ground state, with core levels and field gradients, in VASP (167 atoms): 3,253 s on 16 vCPUs (Intel Xeon)."]}